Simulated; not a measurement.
{"formula": "Ti4MoIr3", "space_group": "I4/mmm", "property": "electron–phonon coupling and superconductivity", "method": {"name": "Harmonic phonons and their coupling to the electrons by linear response in r²SCAN, without spin–orbit coupling, and then the isotropic Eliashberg equations, with an assumed μ* of 0.13, the conventional value (arXiv:cond-mat/9604124), which we take at the phonons' root mean square energy", "program": "dft", "known_error": "In our tests on 39 superconductors it gave 0.3 to 5.5 times the measured transition temperature, and typically 1.3 times, on 20 its λ was typically 1.5 times the value inferred from experiment, and a few metals that hardly superconduct, or don't, got transitions of up to 12 K."}, "notes": ["The mesh of phonons stands for a supercell 11 Å wide. The electrons' smearing of 0.4 eV, with which the phonons were calculated, can hide a weak charge-density wave. For the sums over the Fermi surface, the phonons and their coupling were interpolated onto a much denser mesh.", "Spin–orbit coupling is left out, which may matter with Ir.", "Our own script gets the gap at 0 K, which is Δ and not 2Δ, from the isotropic transition by Mitrović's fit, the coherence length from that gap, and the penetration depth from λ and the plasma energy, as means over directions for a crystal without defects."], "caution": "Some of these results are doubtful; see the notes after them.", "values": {"electron_phonon_coupling_lambda": 0.47, "lambda_by_the_element_that_moves": {"Ti": 0.13, "Mo": 0.03, "Ir": 0.31}, "three_lowest_branches_share_of_lambda_percent": 39, "most_strongly_coupled_share_of_the_zone_that_gives_half_of_lambda_percent": 36, "superconducting_temperature_K": 0.71, "superconducting_temperature_at_other_mu_star_K": {"0.10": 1.3, "0.16": 0.33}, "superconducting_temperature_anisotropic_K": 0.93, "superconducting_temperature_by_mcmillans_formula_K": 0.85, "superconducting_temperature_by_allen_and_dynes_formula_K": 0.87, "superconducting_gap_meV": 0.11, "london_penetration_depth_nm": 61, "coherence_length_nm": 530, "sommerfeld_coefficient_with_phonon_enhancement_mJ_per_K2_per_mol_of_formula_units": 15, "states_of_both_spins_at_fermi_level_per_eV_per_atom": 0.55, "plasma_energy_eV": 3.9, "root_mean_square_fermi_speed_1e6_m_per_s": 0.4, "coupling_weighted_logarithmic_mean_phonon_energy_meV": 15, "coupling_weighted_root_mean_square_phonon_energy_meV": 20, "lambda_times_mean_square_phonon_energy_meV2": 190, "phonon_energy_below_which_half_of_lambda_lies_meV": 13, "highest_phonon_energy_meV": 44}, "structure": {"cell": {"a": 4.406, "c": 12.31}, "sites": [["Ti", "8g", 0, 0.5, 0.1236], ["Mo", "2a", 0, 0, 0], ["Ir", "2b", 0, 0, 0.5], ["Ir", "4e", 0, 0, 0.252]], "relaxed_in": "r²SCAN", "starting_structure": "a calculated one from the Alexandria database"}, "ground_state": {"method": "r²SCAN", "program": "dft", "energy_above_hull_meV_per_atom": 0, "magnetic_order": "none"}, "notes_on_the_results": {"notes": ["The anisotropic transition temperature is from equations that let the gap vary over the Fermi surface, and follow the density of states away from the Fermi level. At a quarter of that temperature, the middle 90% of the states at the Fermi level have gaps of 0.086 to 0.185 meV, a spread of 77% of their mean. With a transition under 1 K, that spread is unsure, and isn't among the values.", "With an eighth of the points on the mesh for the Fermi surface, λ comes out 3% higher, and the transition 0.1 K higher. The full mesh's density of states is within 3% of the converged one. The phonons' own mesh wasn't refined. The phonons were calculated directly at none of the wavevectors that would double the primitive cell, so an instability there could be missed."]}, "run_times": {"this_property": ["r²SCAN single point, 2 runs (8 atoms): 5 s (75 k-points) and 8 s (800 k-points) on 4 vCPUs.", "r²SCAN relaxation (8 atoms, 288 k-points, 3 steps): 16 s on 4 vCPUs (Intel Xeon).", "r²SCAN DFPT electron–phonon coupling with its ground state, Boltzmann resistivity and Eliashberg equations (8 atoms, 243 k-points, 9-point q-mesh, 4,608-point fine k- and q-mesh): 19 min on 60 vCPUs (Intel Xeon).", "Together these used 19 vCPU-hours."]}}